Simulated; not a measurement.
{"formula": "Sr3Ce2HfN6", "space_group": "C2/m", "property": "orbital make-up of the electronic states", "method": {"name": "r²SCAN, with Löwdin's projections of the states", "program": "our DFT code", "known_error": "In our tests on 61 crystals, our DFT code and VASP agreed within 0.05 eV on a centre and 1 point on a share nine times in ten, but another choice of orbitals often changes a share by 10 to 60% of itself, and typically moves a centre by 0.1 eV, or by 0.3 for an early metal's d and 0.7 for a metal's p."}, "notes": ["Our DFT code projects the states on free atoms' orbitals, made orthogonal by Löwdin's method, and our own script averages over energy, so counts and shares are approximate.", "A shell's centre is the mean energy of the middle 80% of its filled states, over all its element's atoms, and its marks are the means around their 10% and 90% points. Its count includes its share of the bonds, so a formally empty shell has one too.", "What a shell has below the lowest energy that is counted, as in the 2s bands of N, O and F, is left out, so its count can be short.", "Energies are from the valence-band top, and states are counted down to −12 eV. A shell may have gaps between its marks, so its centre is a mean and needn't be a level. Weight in a distant band can pull a mark far out, and the centre too.", "The shares of the highest filled and the lowest empty state are means over any states that are degenerate with them. Those within 0.3 eV can differ, since a flatter band nearby can outweigh that state.", "The rest of the states lies in shells that aren't named, such as most elements' outer s, or in no orbital, as between the atoms. Most metals' empty p shells aren't projected on, so their neighbours' counts and shares take in part of that weight.", "The empty d shell of Sr is projected on for the shares, and not for the counts.", "The d shells of Sr and Ce are wide enough to take in part of the neighbours' states, so their weight in the filled states can be too high.", "These states are calculated without spin–orbit coupling, which would split Ce 4f and Hf 5d.", "The remaining notes are on the crystal's structure and ground state.", "The gap in r²SCAN is typically 20 to 30% too narrow, by our tests."], "structure": {"cell": {"a": 6.126, "b": 10.614, "c": 6.29, "beta": 108.91}, "sites": [["Sr", "2a", 0, 0, 0], ["Sr", "4g", 0, 0.3363, 0], ["Ce", "4h", 0, 0.1669, 0.5], ["Hf", "2d", 0, 0.5, 0.5], ["N", "4i", 0.2512, 0, 0.7035], ["N", "8j", 0.2262, 0.3418, 0.704]], "relaxed_in": "r²SCAN", "starting_structure": "a calculated one from the Alexandria database"}, "values": {"filled_shells": {"Ce 5d": {"electrons_per_atom": 1.7, "centre_eV": -1.98, "lower_mark_eV": -4.2, "upper_mark_eV": -0.8}, "Ce 4f": {"electrons_per_atom": 1.0, "centre_eV": -0.75, "lower_mark_eV": -2.1, "upper_mark_eV": -0.2}, "Hf 5d": {"electrons_per_atom": 2.1, "centre_eV": -1.99, "lower_mark_eV": -6.0, "upper_mark_eV": -0.9}, "N 2p": {"electrons_per_atom": 4.3, "centre_eV": -1.4, "lower_mark_eV": -2.6, "upper_mark_eV": -0.3}}, "shares_within_0.3_eV_of_the_valence_band_top_percent": {"N 2p": 72, "Ce 4f": 12, "Sr 4d": 6, "Ce 5d": 3, "Hf 5d": 1, "the rest": 6}, "shares_within_0.3_eV_of_the_conduction_band_bottom_percent": {"Ce 4f": 76, "Sr 4d": 13, "Ce 5d": 5, "Hf 5d": 3, "N 2p": 2, "the rest": 1}, "shares_of_the_highest_filled_state_percent": {"N 2p": 77, "Ce 4f": 15, "Ce 5d": 2, "the rest": 6}, "shares_of_the_lowest_empty_state_percent": {"Sr 4d": 55, "Ce 5d": 27, "Hf 5d": 12, "N 2p": 3, "Ce 4f": 1, "the rest": 2}}, "ground_state": {"method": "r²SCAN", "program": "our DFT code", "energy_above_hull_meV_per_atom": 21, "magnetic_order": "none"}, "run_times": {"this_property": ["Our DFT code, r²SCAN single point with density of states, 2 runs (12 atoms, 5×5×5 k-mesh, 1,210-point k-mesh for the density of states): 61 to 68 s each on 16 vCPUs (Intel Xeon).", "Of these, the runs added for the analysis of the shells (methods run: r²SCAN) used 16 vCPU-minutes.", "Of these, the runs added for the analysis of the band edges (methods run: r²SCAN) used 18 vCPU-minutes.", "A calculation may also rest on runs that weren't added for it."]}}